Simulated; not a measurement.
{"material": "amorphous As₃₃Ga₁₂Se₃₁Te₂₄", "nominal_atomic_percent": {"As": 33.0, "Ga": 12.0, "Se": 31.0, "Te": 24.0}, "how_its_cells_were_made": "A learned potential (a NEP) cooled 6 melts of about 100 atoms (starting temperature 1200 K) at 0.7 K/ps, under 0.3 GPa, and another, PET-MAD, annealed them. VASP, in r²SCAN+rVV10 without spin, then relaxed each glass's atoms and volume at 0 K. The melts were cooled under a load, which was chosen to bring six trial glasses near their measured densities. So fast a quench leaves more disorder than a real glass has, and the composition may really crystallise or unmix.", "cells": 6, "density": {"method": "The volume that VASP's r²SCAN+rVV10 gave after the learned potential's quench.", "known_error": "It was about 4% under the measured density in 32 chalcogenide glasses and films.", "g_per_cm3": 4.93}, "thermal_conductivity": {"method": "Calculated by the harmonic theory of Allen and Feldman, in r²SCAN+rVV10 without spin, by our plane-wave PAW DFT code. That relaxed each cell's atoms again at its volume, to 0.003 eV/Å, and found its force constants by perturbation theory, at 420 eV and Γ. They were interpolated to 4×4×4 wavevectors, with the long-ranged forces of the Born charges. Those forces are left out in cells 1, 2, 3, 4 and 5, where the filled and empty levels at that k-point, which may be a defect's, lie within 0.5 eV, and the levels there are smeared by 0.05 eV. A mode's diffusivity sums its couplings to the others by the heat flux, and we gave that sum's delta function a Gaussian's standard deviation of 0.34 to 0.39 meV, which is four spacings of the lower half of the modes. The modes have Bose–Einstein statistics, and the structure is frozen at every temperature. Anharmonicity, the long free paths of sound waves, any electrons' heat and a film's interfaces are left out.", "known_error": "It usually reads low, and it failed its check on changes. For about 35 chalcogenide glasses and films at room temperature, it gave a median of about 0.75 of the measured value, and 0.6 to 1.15 for eight in ten. Most bulk selenides read about 0.7, as did Ge₂Sb₂Te₅, the best-measured film, while one laboratory's films and two Te-rich glasses mostly read high. It followed the changes among bulk Ge–Ga–Se glasses, but among like tellurides it did worse than assuming none. Other temperatures are unchecked, and many such glasses soften or crystallise below 600 K.", "numerical_tests": "In tests on about ten chalcogenide cells, another k-point moved the value at 300 K by up to 4%, and the recommended 500 eV by about 1% at most. Leaving out the Born charges' forces lowered it by 2 to 6%. VASP's force constants, with our own sum, gave 7% more in one cell. Twice the atoms moved GeSe₂'s by −1 ± 3%.", "at_300_k_w_per_m_k": 0.145, "its_standard_error_over_the_cells": 0.004, "by_cell_at_300_k_w_per_m_k": {"1": 0.135, "2": 0.148, "3": 0.138, "4": 0.149, "5": 0.159, "6": 0.141}, "thermal_diffusivity_at_300_k_mm2_per_s": 0.109, "by_temperature_w_per_m_k": {"100 K": 0.133, "150 K": 0.14, "200 K": 0.143, "250 K": 0.144, "300 K": 0.145, "400 K": 0.146, "500 K": 0.146, "600 K": 0.147}}, "minimum_thermal_conductivity": {"method": "Cahill and Pohl's formula, for comparison, with the speeds of sound from Voigt's averages of VASP's r²SCAN+rVV10 elastic constants. For those a learned potential proposed how the ions follow a strain.", "known_error": "It reads high. For about 35 chalcogenides, the value at 300 K was a median 1.3 times the measured one, and 1.1 to 2.1 for eight in ten. Such cells' Young's moduli average about 14% under the measured ones, so the speeds are probably a little low.", "longitudinal_and_transverse_speeds_km_per_s": [2.38, 1.3], "at_300_k_w_per_m_k": 0.28, "at_high_temperature_w_per_m_k": 0.29}, "thermodynamics": {"method": "Our harmonic sums over the same r²SCAN+rVV10 modes of our DFT code, at constant volume.", "known_error": "They weren't checked against measurements. They leave out anharmonicity, expansion, the glass transition and the configurational entropy.", "heat_capacity_j_per_g_k": {"100 K": 0.204, "150 K": 0.24, "200 K": 0.257, "250 K": 0.265, "300 K": 0.271, "400 K": 0.276, "500 K": 0.278, "600 K": 0.28}, "vibrational_entropy_at_300_k_j_per_k_and_mole_of_atoms": 42.5, "zero_point_energy_mev_per_atom": 24.7}, "vibrations": {"method": "Our sums over the same harmonic r²SCAN+rVV10 modes and Allen–Feldman diffusivities of our DFT code, with the cells pooled. A participation ratio is 1 where all atoms share a mode's energy equally.", "known_error": "They weren't checked against measurements. In four cells of various glasses, VASP's wavenumbers agreed within about 5 cm⁻¹ (root mean square). So small a cell describes the lowest band poorly, and overstates a localised mode's participation ratio.", "columns": ["per cent of the modes", "their mean diffusivity in mm²/s", "per cent of the conductivity at 300 K", "their mean participation ratio at Γ", "per cent of the infrared intensity at Γ, by the Born charges of cell 6"], "by_wavenumber_per_cm": {"0 to 20": [2.4, 0.476, 11.0, 0.28, 0.2], "20 to 40": [8.7, 0.289, 24.2, 0.42, 1.9], "40 to 60": [11.7, 0.207, 23.2, 0.44, 2.7], "60 to 80": [12.0, 0.149, 17.1, 0.45, 4.6], "80 to 100": [10.5, 0.109, 10.8, 0.42, 3.4], "100 to 120": [7.4, 0.07, 4.9, 0.34, 2.9], "120 to 140": [3.7, 0.028, 1.0, 0.17, 3.3], "140 to 160": [3.3, 0.017, 0.5, 0.11, 2.5], "160 to 180": [5.3, 0.018, 0.9, 0.11, 8.7], "180 to 200": [6.9, 0.022, 1.3, 0.14, 14.5], "200 to 220": [7.8, 0.022, 1.5, 0.15, 13.2], "220 to 240": [8.5, 0.025, 1.9, 0.17, 15.4], "240 to 260": [6.8, 0.02, 1.2, 0.15, 11.5], "260 to 280": [4.1, 0.014, 0.5, 0.09, 12.9], "280 to 300": [0.8, 0.005, 0.0, 0.04, 2.4]}}, "run_times": ["r²SCAN+rVV10 relaxation, perturbation theory and Allen–Feldman sums in our DFT code, 5 runs (97 to 103 atoms): 2,575 to 3,891 s each on 16 vCPUs (AMD EPYC).", "r²SCAN+rVV10 relaxation, perturbation theory with a field and Allen–Feldman sums in our DFT code (103 atoms): 4,097 s on 16 vCPUs (AMD EPYC)."]}